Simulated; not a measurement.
{"formula": "CuCd2(PO4)2", "space_group": "P-1", "property": "phonon spectrum", "method": {"name": "harmonic phonons by finite displacements in r²SCAN", "program": "The DFT code for the forces and phonopy 4.13 for the interpolation, with our own scripts for the force constants and sums", "known_error": "In our tests of r²SCAN on magnetic insulators, mostly with a U, the highest optical frequency at Γ, without any longitudinal shift, was typically 1% from the measured one and at worst 35% (17 crystals), and the entropy, which lacks the spins' part, up to 22% too low (4)."}, "notes": ["The force constants are from frozen waves at 8 distinct wavevectors, on a superlattice that is at least 9 Å across.", "The LO–TO splitting is from Born charges and ε∞ found by perturbation theory with PBEsol+U, on the crystal as relaxed in PBEsol+U, with a U of 7 eV on Cu, so the longitudinal modes and the highest frequency are less sure than the rest.", "The optical frequencies at Γ are without the shift of the longitudinal modes.", "On a superlattice under 10 Å across the displacements may be off by 5% or more, since it has few of the long waves on which they rest.", "The sums over the modes are given whether or not the crystal survives to each temperature, and leave out anharmonicity, thermal expansion and the spins' part.", "An instability between the calculated wavevectors could be missed, as could a weak one to a uniform strain.", "The Debye temperature is that of a Debye spectrum with the same mean frequency, and can lie far from the usual one, which rests on the sound waves.", "The dispersion's lines are in the reciprocal axes of the conventional cell, and run from Γ up to the wave that doubles the primitive cell. A point with * is interpolated, which is least sure for the lowest branches, and can make a real mode imaginary. At ζ = 0 the longitudinal modes have their shift for that direction. On a superlattice under 10 Å across, a low mode with * can be off by half or more, as one was in our test of HfVGe.", "Wavevectors q are in the reciprocal axes of the conventional cell.", "The remaining notes are on the crystal's structure and ground state.", "r²SCAN can choose the wrong magnetic order, or give one to a crystal that really has none."], "caution": "The crystal's structure or ground state is in some doubt; see the notes after the results.", "values": {"has_imaginary_modes": false, "highest_frequency_cm-1": 1142, "optical_frequencies_at_gamma_cm-1": [78, 83, 114, 119, 125, 150, 156, 168, 170, 213, 214, 236, 248, 252, 286, 329, 379, 380, 384, 389, 481, 514, 543, 546, 593, 610, 618, 626, 938, 943, 957, 968, 991, 1041, 1062, 1067], "highest_longitudinal_frequency_at_gamma_cm-1": 1127, "frequencies_at_zone_boundary_cm-1": {"q = (0, 0, 1/2)": [38, 56, 72, 78, 103, 110, 129, 149, 152, 154, 174, 191, 199, 208, 233, 236, 258, 285, 333, 369, 369, 387, 404, 499, 511, 542, 542, 595, 621, 627, 630, 938, 945, 958, 969, 1037, 1043, 1069, 1096], "q = (1/2, 1/2, 1/2)": [50, 85, 94, 94, 109, 130, 131, 141, 147, 163, 179, 189, 202, 210, 215, 225, 290, 296, 317, 323, 376, 389, 409, 503, 508, 539, 551, 588, 608, 625, 643, 939, 940, 977, 993, 1021, 1052, 1069, 1076], "q = (1/2, 0, 0)": [52, 61, 74, 79, 93, 105, 124, 136, 153, 175, 184, 186, 207, 216, 224, 230, 283, 297, 317, 321, 382, 395, 407, 497, 509, 548, 554, 598, 608, 612, 641, 935, 943, 970, 993, 1023, 1038, 1076, 1088], "q = (0, 1/2, 0)": [54, 72, 73, 89, 97, 115, 133, 139, 140, 152, 186, 190, 201, 202, 234, 241, 275, 293, 329, 361, 385, 387, 389, 490, 511, 536, 557, 586, 612, 630, 639, 941, 941, 960, 966, 997, 1033, 1059, 1142], "q = (1/2, 0, 1/2)": [57, 80, 81, 91, 105, 125, 132, 142, 149, 166, 170, 189, 207, 208, 223, 227, 274, 286, 314, 336, 379, 390, 407, 503, 508, 535, 555, 601, 611, 622, 636, 939, 940, 962, 1000, 1023, 1047, 1077, 1081], "q = (1/2, 1/2, 0)": [58, 69, 81, 92, 104, 109, 120, 143, 144, 165, 186, 196, 199, 209, 233, 242, 279, 286, 332, 334, 375, 383, 407, 502, 509, 532, 556, 595, 609, 628, 637, 936, 939, 987, 995, 1022, 1035, 1074, 1078], "q = (0, 1/2, 1/2)": [59, 85, 87, 102, 104, 114, 128, 129, 151, 172, 178, 184, 189, 216, 239, 240, 262, 300, 316, 353, 384, 387, 391, 492, 509, 542, 546, 597, 600, 630, 640, 940, 942, 959, 965, 998, 1013, 1092, 1127]}, "dispersion_cm-1": {"(ζ, 0, 0)": {"ζ = 0": [0, 0, 0, 78, 83, 117, 119, 127, 156, 158, 168, 174, 214, 219, 236, 250, 257, 286, 361, 379, 380, 388, 389, 481, 516, 546, 552, 593, 610, 626, 627, 940, 943, 957, 990, 1030, 1041, 1062, 1092], "ζ = 1/4*": [40, 45, 75, 85, 88, 112, 125, 129, 135, 160, 182, 188, 207, 218, 228, 243, 261, 292, 339, 352, 382, 393, 398, 487, 513, 548, 552, 597, 611, 617, 635, 937, 943, 963, 991, 1023, 1046, 1064, 1091], "ζ = 1/2": [52, 61, 74, 79, 93, 105, 124, 136, 153, 175, 184, 186, 207, 216, 224, 230, 283, 297, 317, 321, 382, 395, 407, 497, 509, 548, 554, 598, 608, 612, 641, 935, 943, 970, 993, 1023, 1038, 1076, 1088]}, "(0, ζ, 0)": {"ζ = 0": [0, 0, 0, 78, 83, 114, 119, 125, 151, 156, 168, 194, 214, 217, 236, 250, 257, 286, 336, 380, 383, 386, 389, 481, 514, 546, 553, 593, 611, 626, 637, 941, 943, 957, 968, 991, 1041, 1062, 1127], "ζ = 1/4*": [35, 44, 77, 85, 94, 100, 118, 136, 147, 161, 173, 189, 208, 211, 234, 247, 267, 290, 333, 370, 384, 388, 388, 485, 512, 541, 555, 590, 612, 627, 639, 941, 942, 959, 967, 994, 1039, 1059, 1135], "ζ = 1/2": [54, 72, 73, 89, 97, 115, 133, 139, 140, 152, 186, 190, 201, 202, 234, 241, 275, 293, 329, 361, 385, 387, 389, 490, 511, 536, 557, 586, 612, 630, 639, 941, 941, 960, 966, 997, 1033, 1059, 1142]}, "(0, 0, ζ)": {"ζ = 0": [0, 0, 0, 78, 83, 115, 119, 138, 152, 156, 168, 170, 214, 219, 236, 252, 276, 286, 337, 380, 380, 384, 389, 481, 519, 546, 547, 593, 617, 626, 626, 939, 943, 957, 969, 1041, 1045, 1062, 1094], "ζ = 1/4*": [24, 34, 66, 79, 83, 108, 132, 139, 151, 154, 172, 178, 208, 215, 234, 247, 265, 288, 334, 373, 373, 386, 399, 488, 517, 543, 545, 594, 619, 627, 628, 938, 944, 958, 969, 1039, 1044, 1066, 1095], "ζ = 1/2": [38, 56, 72, 78, 103, 110, 129, 149, 152, 154, 174, 191, 199, 208, 233, 236, 258, 285, 333, 369, 369, 387, 404, 499, 511, 542, 542, 595, 621, 627, 630, 938, 945, 958, 969, 1037, 1043, 1069, 1096]}}, "density_of_states": {"bin_width_cm-1": 100, "percent_of_modes": [11, 20, 15, 12, 3, 11, 8, 0, 0, 11, 9, 1]}, "mean_frequency_cm-1": 445, "mean_frequency_by_element_cm-1": {"Cu": 216, "Cd": 123, "P": 630, "O": 507}, "debye_temperature_of_the_mean_frequency_K": 853, "widest_gap_cm-1": 284, "branch_groups": [{"branches": 23, "range_cm-1": [0, 409], "kinetic_energy_percent": {"O": 52, "Cd": 26, "Cu": 12}}, {"branches": 2, "range_cm-1": [481, 523], "kinetic_energy_percent": {"O": 87, "P": 11}}, {"branches": 2, "range_cm-1": [532, 560], "kinetic_energy_percent": {"O": 77, "P": 21}}, {"branches": 4, "range_cm-1": [585, 651], "kinetic_energy_percent": {"O": 82, "P": 15}}, {"branches": 2, "range_cm-1": [935, 945], "kinetic_energy_percent": {"O": 98}}, {"branches": 6, "range_cm-1": [956, 1142], "kinetic_energy_percent": {"O": 59, "P": 41}}], "zero_point_energy_meV_per_atom": 82.7, "vibrational_free_energy_meV_per_atom": {"50 K": 82, "100 K": 80, "200 K": 71, "298 K": 54, "600 K": -30, "1000 K": -194}, "vibrational_entropy_J_per_K_mol_atoms": {"50 K": 1.8, "100 K": 5.8, "200 K": 13.3, "298 K": 19.4, "600 K": 33.2, "1000 K": 44.9}, "isochoric_heat_capacity_J_per_K_mol_atoms": {"50 K": 3.6, "100 K": 8.1, "200 K": 13.7, "298 K": 17.1, "600 K": 21.9, "1000 K": 23.7}, "isochoric_specific_heat_at_298_K_J_per_g_K": 0.465, "mean_on_site_force_constant_N_per_m": {"Cu": 237, "Cd": 136, "P": 969, "O": 334}, "rms_displacement_along_one_axis_at_298_K_Å": {"Cu": 0.088, "Cd": 0.095, "P": 0.079, "O": 0.102}, "rms_displacement_along_one_axis_at_0_K_Å": {"Cu": 0.042, "Cd": 0.04, "P": 0.041, "O": 0.059}, "rms_displacement_by_axis_at_298_K_Å": {"Cu": {"a": 0.076, "b": 0.087, "c": 0.101}, "Cd": {"a": 0.108, "b": 0.091, "c": 0.09}, "P": {"a": 0.078, "b": 0.079, "c": 0.081}, "O": {"a": 0.103, "b": 0.1, "c": 0.108}}}, "structure": {"cell": {"a": 4.784, "b": 5.618, "c": 6.752, "alpha": 74.44, "beta": 86.59, "gamma": 70.13}, "sites": [["Cu", "1a", 0, 0, 0], ["Cd", "2i", 0.2964, 0.2813, 0.3096], ["P", "2i", 0.3726, 0.3171, 0.787], ["O", "2i", 0.204, 0.6028, 0.6767], ["O", "2i", 0.2301, 0.2236, 0.9929], ["O", "2i", 0.3091, 0.6941, 0.1621], ["O", "2i", 0.3801, 0.1333, 0.6519]], "relaxed_in": "r²SCAN", "starting_structure": "a measured one from the Crystallography Open Database"}, "ground_state": {"method": "r²SCAN", "program": "dft", "energy_above_hull_meV_per_atom": 0, "magnetic_order": "antiferromagnetic"}, "notes_on_the_results": {"notes": ["The zone's boundary is listed only where a wave doubles the cell. The softest mode there has 54% of its kinetic energy on Cd, 21% on O, 14% on Cu and 11% on P.", "The forces are those of its calculated antiferromagnetic order at 0 K.", "The remaining notes are on the crystal's structure and ground state.", "Without a U, the gap in r²SCAN of a compound with moments on an open d shell can be several times too narrow."]}, "run_times": {"this_property": ["r²SCAN single point, 190 runs (spin-polarised): from 17 s (26 atoms, 96 k-points) to 88 s (52 atoms, 48 k-points) on 16 vCPUs, summing to 2.8 h.", "PBEsol+U single point, 3 runs (26 atoms, spin-polarised): from 7 s (30 k-points) to 26 s (140 k-points) on 16 vCPUs (AMD EPYC), summing to 41 s.", "PBEsol+U search for the lowest filling of the orbitals (26 atoms, 12 k-points, spin-polarised, light settings): 12 s on 4 vCPUs (AMD EPYC).", "PBEsol+U relaxation (26 atoms, 30 k-points, spin-polarised, 7 steps): 16 s on 16 vCPUs (AMD EPYC).", "PBEsol+U single point with band energies, 3 runs (26 atoms, 140 k-points, spin-polarised): from 29 s (bands at 30 k-points) to 41 s (bands at 77 k-points) on 16 vCPUs (AMD EPYC), summing to 1.8 min.", "PBEsol+U DFPT permittivity and Born charges with their ground state (26 atoms, 56 k-points, further k-points of its own for the field's response, spin-polarised): 67 s on 16 vCPUs (AMD EPYC).", "phonopy, phonon spectrum and thermal properties from given force constants (13 atoms): 6 s on 4 vCPUs (AMD EPYC).", "phonopy, phonon density of states from given force constants (13 atoms): 4 s on 4 vCPUs (AMD EPYC).", "phonopy, phonon dispersion from given force constants (13 atoms): 2 s on 4 vCPUs (AMD EPYC).", "Together these used 46 vCPU-hours."]}}